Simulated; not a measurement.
{"formula": "Mg4RhPtSi2", "space_group": "P-6m2", "property": "Bader charges", "method": {"name": "r²SCAN, with Bader's analysis of the density", "program": "our DFT code", "known_error": "In our tests on over 100 crystals, our DFT code's and VASP's mean charges of an element differed by 0.01 e in the median, and by about 0.3 e at most, in perchlorates, where our DFT code's match a calculation with all the electrons."}, "notes": ["Sites are numbered by element in the order of the structure's list, and are given only where an element's atoms differ by 0.05 e or more.", "A Bader charge is not an oxidation state: in a salt it's usually smaller, and in an alloy it also counts how the atoms share the space.", "Our own script averages the atoms' charges, and gives any maximum of the density on a bond between two like atoms of a non-metal or metalloid to those atoms.", "Electrons between the atoms, as in an electride, count as an atom's unless the density has a maximum there.", "The values leave out spin–orbit coupling."], "values": {"mean_charges_e": {"Mg": 1.56, "Rh": -2.84, "Pt": -3.08, "Si": -0.15}, "charges_of_unlike_sites_e": {"Si1": -0.41, "Si2": 0.1}, "mean_basin_volumes_Å3": {"Mg": 6.2, "Rh": 33.7, "Pt": 35.3, "Si": 20.0}}, "structure": {"cell": {"a": 4.221, "c": 8.682}, "sites": [["Mg", "2g", 0, 0, 0.3323], ["Mg", "2h", "1/3", "2/3", 0.161], ["Rh", "1a", 0, 0, 0], ["Pt", "1d", "1/3", "2/3", 0.5], ["Si", "1e", "2/3", "1/3", 0], ["Si", "1f", "2/3", "1/3", 0.5]], "relaxed_in": "r²SCAN", "starting_structure": "a calculated one from the Open Quantum Materials Database"}, "ground_state": {"method": "r²SCAN", "program": "our DFT code", "energy_above_hull_meV_per_atom": 0, "magnetic_order": "none"}, "run_times": {"this_property": ["Our DFT code, r²SCAN single point with Bader charges (8 atoms, 864 k-points): 19 s on 4 vCPUs (AMD EPYC)."]}}